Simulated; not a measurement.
{"formula": "Tl2SeBr6", "space_group": "I4/m", "property": "Bader charges", "method": {"name": "r²SCAN+rVV10, with Bader's analysis of the density", "program": "our DFT code", "known_error": "In our tests on over 100 crystals, our DFT code's and VASP's mean charges of an element differed by 0.01 e in the median, and by about 0.3 e at most, in perchlorates, where our DFT code's match a calculation with all the electrons."}, "notes": ["A Bader charge is not an oxidation state: in a salt it's usually smaller, and in an alloy it also counts how the atoms share the space.", "Our own script averages the atoms' charges, and gives any maximum of the density on a bond between two like atoms of a non-metal or metalloid to those atoms.", "The values leave out spin–orbit coupling.", "The remaining notes are on the crystal's structure and ground state.", "Without spin–orbit coupling, the gap in r²SCAN+rVV10 of a halide of Tl or Pb is typically about 10% too narrow."], "values": {"mean_charges_e": {"Tl": 0.74, "Se": 0.86, "Br": -0.39}, "mean_basin_volumes_Å3": {"Tl": 31.1, "Se": 15.5, "Br": 32.5}}, "structure": {"cell": {"a": 7.174, "c": 10.601}, "sites": [["Tl", "4d", 0, 0.5, 0.25], ["Se", "2a", 0, 0, 0], ["Br", "4e", 0, 0, 0.2436], ["Br", "8h", 0.2165, 0.2862, 0]], "relaxed_in": "r²SCAN+rVV10", "starting_structure": "a calculated one, made by putting other elements into a structure from the Materials Project or the Crystallography Open Database and relaxing it with the learned potential PET-OMat"}, "ground_state": {"method": "r²SCAN+rVV10", "program": "our DFT code", "energy_above_hull_meV_per_atom": 0, "magnetic_order": "none"}, "run_times": {"this_property": ["Our DFT code, r²SCAN+rVV10 single point with Bader charges (9 atoms, 144 k-points): 19 s on 4 vCPUs (Intel Xeon)."]}}